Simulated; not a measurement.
{"formula": "HoTe", "space_group": "Fm-3m", "property": "Bader charges", "method": {"name": "r²SCAN+rVV10, with Bader's analysis of the density", "program": "our DFT code", "known_error": "In our tests on ten compounds of lanthanides with 4f in the core, our DFT code's charge on the lanthanide was 0.03 to 0.08 e higher than VASP's, and no other element's differed by more."}, "notes": ["A Bader charge is not an oxidation state: in a salt it's usually smaller, and in an alloy it also counts how the atoms share the space.", "Our own script averages the atoms' charges, and gives any maximum of the density on a bond between two like atoms of a non-metal or metalloid to those atoms.", "Electrons between the atoms, as in an electride, count as an atom's unless the density has a maximum there.", "The values leave out spin–orbit coupling.", "The remaining notes are on the crystal's structure and ground state.", "A real form can lie above another if it is made at high pressure or temperature. DFT can also misrank two forms, as r²SCAN puts rutile above anatase, and hcp Co above bcc.", "Ho is calculated as trivalent, with its 4f electrons held in the core, so their moment and levels are left out. Its PAW file is pslibrary's, regenerated with an added f projector that was set by agreement with VASP.", "The ground state's values with spin–orbit coupling are our DFT code's without it, plus the changes that VASP finds in r²SCAN, since our DFT code can't add it with our PAW files that hold 4f electrons in the core."], "caution": "The crystal's structure or ground state is in some doubt; see the notes after the results.", "values": {"mean_charges_e": {"Ho": 1.54, "Te": -1.54}, "mean_basin_volumes_Å3": {"Ho": 17.9, "Te": 38.2}}, "structure": {"cell": {"a": 6.078}, "sites": [["Ho", "4a", 0, 0, 0], ["Te", "4b", 0.5, 0.5, 0.5]], "relaxed_in": "r²SCAN+rVV10", "starting_structure": "a measured one from the Crystallography Open Database"}, "ground_state": {"method": "r²SCAN+rVV10", "program": "our DFT code", "energy_above_hull_meV_per_atom": 41, "magnetic_order_without_4f_moments": "none"}, "notes_on_the_results": {"notes": ["The remaining notes are on the crystal's structure and ground state.", "The crystal lies 41 meV per atom above another structure of this formula, one from OQMD in space group P6_3/mmc."]}, "run_times": {"this_property": ["Our DFT code, r²SCAN+rVV10 single point with Bader charges (2 atoms, 16×16×16 k-mesh): 7 s on 4 vCPUs (AMD EPYC)."]}}